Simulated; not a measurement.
{"material": "amorphous SiO₂/largely crystalline HfO₂ with an oxide layer of 75% La and 25% Sm", "family": "dipole layers between amorphous silica and largely crystalline hafnia", "design": {"dopant": "La", "codopant": "Sm", "share": 25}, "added_cations_1e14_per_cm2": {"La": 5.44, "Sm": 1.81}, "method": "Learned potentials made this structure. NEP89 quenched the two films, and PET-MAD relaxed them, and then, with every mass set to 25 u, melted the middle of the stack at 5000 K, held it at 3200 K for 4.5 ps, cooled it to 1400 K in 9 ps and then to 100 K, and relaxed it. r²SCAN in our DFT code at 500 eV (PAW, Γ point, dipole correction) then relaxed it for up to 12 steps, towards 0.12 eV/Å. Atoms tagged 0 stayed where the potentials put them, and those tagged 2 moved as one body. The undoped stacks' and crystalline oxides' values were calculated beforehand in our DFT code, with the same PAW files. A threshold shift is the vacuum step of a blank, which is the same stack with a layer of HfO₂, less this stack's. The learned potential is poor for open 4f shells, so it melted Y in place of Sm, and only the DFT relaxation tells the two apart. There Sm is trivalent, with its 4f electrons held in the core, so their levels are left out of the gap.", "check_against_measurements": "This method missed its check: for six elements, differences between mean shifts were 0.32 V off, where 0.25 was allowed and predicting no change gives 0.44. That supports a large change's direction, and not its size. The other quantities are unchecked. No measured shift was compared for Sm.", "limits": "There is no silicon channel, gate metal or fixed charge, and the layer was put at the interface by hand. The potentials have no explicit long-range electrostatics. PET-MAD's energies favour large dipoles more than r²SCAN's do, so it probably exaggerates differences between layers. The slab's free faces can set its gap. The melt's height is fixed by an assumed volume for each oxide, which the added thickness mostly repeats.", "note": "This is one small glass. Its step scatters from glass to glass by 0.6 to 1.2 V, depending on the layer, so only the mean of many is a prediction. A state's shares are as our DFT code divides it among the atoms, and another division would give other shares.", "caution": "Some of these results are doubtful; see the notes after them.", "zero_of_the_shifts": "The blank only adds HfO₂ to HfO₂, which should shift nothing, yet its vacuum step lies 0.26 ± 0.05 V from that of the stack with no layer, for an unknown cause. So the zero of these shifts is unsure by about that much, and those from the blank were mostly more negative than the measured ones.", "threshold_shift_of_all_cells_V": {"mean": -0.629, "standard_error": 0.072, "cells": 127, "mean_from_the_stack_with_no_layer": -0.373}, "r2SCAN": {"vacuum_step_hafnia_less_silica_eV": 0.164, "slab_gap_eV": 3.686, "highest_filled_state_shares": {"O": 0.95, "Si": 0.0, "Hf": 0.05, "Sm": 0.0, "La": 0.0}, "lowest_empty_state_shares": {"O": 0.46, "Si": 0.04, "Hf": 0.03, "Sm": 0.04, "La": 0.43}, "threshold_shift_V": -0.938, "largest_force_left_eV_per_angstrom": 0.085, "dopants": {"La": {"effective_coordination_number": 5.82, "oxygen_bond_angstrom": 2.428, "share_of_its_oxygens_on_Si": 0.44, "share_of_its_oxygens_on_Hf": 0.6}, "Sm": {"effective_coordination_number": 5.16, "oxygen_bond_angstrom": 2.313, "share_of_its_oxygens_on_Si": 0.4, "share_of_its_oxygens_on_Hf": 0.6}}, "Si_O_Si_bridges": 42, "oxygens_on_one_Si": 12, "O_O_bonds": 0}, "structure_from_the_learned_potentials": {"cell_angstrom": [10.5, 10.5, 30.0], "elements": "O O O O O O Si O O O O Si O Si O O O O O O Si Si O O O Si O O Si Si O O Si O O O Si Si O O O Si O Si O Si O O O O O Si Si Si O O Si Si O Si O Si O Si O O O Si O O O Si O O O Hf O O O Hf Hf Hf O O O Hf Hf O O O O O O O O O O O Hf O O Hf O Hf O Hf O O Hf Hf O O Hf O O Hf Hf Hf O O O O O Hf Hf Hf O O O O O O Hf O O O Hf Hf O O Hf Hf O O Sm O Sm La La La La O O O La O O O O O O La O O", "tags": "10001101011011010100010001101011110100110100101110011000110110110010001012112222121121221212222111111221211221212112211222212111121221121112221211111111111111111111", "positions_angstrom": [[0.784, 4.839, 10.503], [0.661, 9.747, 8.439], [6.392, 0.08, 6.174], [7.056, 6.276, 8.064], [9.32, 0.825, 12.27], [6.54, 4.956, 10.162], [3.548, 4.322, 8.686], [4.218, 0.804, 12.644], [1.014, 5.761, 5.816], [2.023, 9.097, 10.63], [5.306, 9.212, 13.808], [2.032, 4.522, 6.115], [6.535, 8.436, 16.006], [7.042, 9.217, 10.181], [0.21, 8.219, 6.321], [8.735, 1.94, 9.717], [8.786, 9.761, 7.164], [3.536, 5.476, 9.809], [6.623, 9.384, 8.589], [3.448, 2.837, 9.333], [7.683, 5.137, 8.995], [5.049, 8.828, 15.398], [4.848, 4.446, 7.717], [6.923, 8.059, 6.239], [3.56, 4.6, 5.463], [10.402, 6.047, 9.803], [4.958, 6.2, 11.842], [0.083, 6.417, 8.228], [1.553, 10.262, 9.66], [8.781, 2.547, 8.189], [8.549, 9.842, 10.298], [6.821, 3.473, 13.794], [5.554, 10.434, 12.739], [3.989, 7.649, 15.644], [0.452, 0.403, 6.061], [2.823, 4.541, 12.203], [10.4, 6.648, 6.618], [6.131, 1.59, 6.742], [0.904, 3.03, 12.752], [0.673, 8.716, 12.887], [1.228, 3.154, 5.666], [1.125, 4.46, 12.08], [7.602, 1.926, 7.301], [0.953, 1.858, 6.627], [0.115, 7.321, 10.796], [5.069, 4.354, 6.11], [8.853, 5.679, 10.007], [6.988, 7.621, 10.688], [5.817, 5.609, 15.001], [2.431, 1.623, 7.237], [10.278, 2.245, 7.681], [9.383, 0.744, 10.695], [7.29, 1.989, 14.332], [3.51, 1.493, 8.429], [5.62, 2.829, 5.79], [5.017, 1.381, 7.895], [6.46, 6.184, 11.26], [7.009, 5.058, 14.097], [8.871, 6.285, 6.131], [3.478, 5.811, 11.382], [0.519, 0.772, 10.377], [7.275, 6.494, 6.472], [7.293, 5.846, 12.636], [1.346, 8.063, 11.606], [2.263, 4.556, 7.727], [8.531, 4.134, 8.057], [6.033, 9.921, 11.247], [10.399, 9.663, 6.994], [6.222, 5.468, 5.718], [3.064, 0.186, 9.238], [4.611, 10.114, 16.334], [7.186, 9.444, 7.053], [8.567, 7.737, 17.912], [4.026, 10.251, 24.524], [0.422, 6.73, 20.917], [9.214, 7.432, 19.923], [9.262, 2.605, 22.523], [7.522, 7.811, 24.479], [7.528, 10.254, 24.527], [5.773, 3.852, 24.107], [5.687, 2.245, 20.383], [7.525, 1.194, 23.002], [10.113, 9.415, 19.32], [7.39, 1.25, 20.903], [4.024, 2.558, 24.474], [0.812, 5.111, 18.2], [4.028, 6.439, 23.001], [9.275, 0.075, 22.713], [4.188, 6.756, 20.847], [4.023, 5.002, 24.532], [7.296, 4.103, 17.096], [2.268, 2.598, 22.522], [0.528, 4.998, 24.537], [9.27, 7.852, 22.521], [5.777, 0.076, 22.71], [9.984, 8.172, 15.291], [4.766, 4.836, 17.506], [5.936, 6.827, 18.815], [2.359, 2.265, 20.387], [7.541, 6.737, 20.869], [1.636, 9.727, 17.11], [5.778, 9.104, 24.099], [5.771, 2.602, 22.519], [5.56, 3.054, 16.818], [7.523, 5.003, 24.536], [9.214, 0.339, 20.393], [5.329, 9.495, 19.0], [0.518, 2.556, 24.477], [9.272, 3.853, 24.111], [6.064, 8.14, 20.366], [5.777, 5.323, 22.717], [1.511, 5.098, 16.298], [7.525, 6.442, 23.007], [2.713, 8.992, 19.578], [4.056, 1.149, 20.918], [2.279, 9.1, 24.1], [0.529, 6.436, 23.004], [10.375, 8.66, 17.217], [8.395, 5.493, 14.855], [2.284, 7.848, 22.515], [7.518, 2.56, 24.48], [4.032, 7.809, 24.472], [9.276, 5.326, 22.724], [2.216, 7.295, 20.229], [4.025, 1.19, 22.999], [4.722, 5.268, 19.472], [4.002, 3.588, 20.306], [9.421, 10.419, 16.693], [0.563, 1.18, 20.842], [0.534, 7.807, 24.471], [5.667, 1.784, 18.342], [2.277, 5.32, 22.714], [9.276, 9.105, 24.104], [2.525, 6.998, 11.863], [6.57, 3.998, 19.735], [0.526, 10.247, 24.53], [8.386, 3.685, 18.699], [3.44, 10.023, 18.088], [1.263, 3.467, 19.259], [2.273, 0.072, 22.711], [0.524, 1.188, 23.004], [2.274, 3.852, 24.107], [2.74, 5.763, 18.974], [5.778, 7.851, 22.515], [7.033, 6.474, 16.926], [0.352, 5.496, 13.075], [3.618, 5.56, 15.824], [7.05, 10.274, 17.526], [10.319, 3.877, 14.957], [0.56, 1.461, 17.583], [2.974, 2.226, 13.766], [8.858, 2.051, 14.632], [9.995, 3.656, 17.288], [9.334, 5.366, 19.119], [9.368, 7.233, 13.387], [0.677, 7.167, 18.435], [6.791, 0.839, 13.318], [7.808, 9.194, 20.21], [1.127, 1.735, 15.229], [2.728, 1.286, 18.595], [4.072, 3.3, 15.449], [10.21, 0.133, 14.252], [6.582, 1.656, 15.762], [8.927, 1.68, 18.887]]}, "structure_after_r2SCAN": {"cell_angstrom": [10.5, 10.5, 30.0], "elements": "O O O O O O Si O O O O Si O Si O O O O O O Si Si O O O Si O O Si Si O O Si O O O Si Si O O O Si O Si O Si O O O O O Si Si Si O O Si Si O Si O Si O Si O O O Si O O O Si O O O Hf O O O Hf Hf Hf O O O Hf Hf O O O O O O O O O O O Hf O O Hf O Hf O Hf O O Hf Hf O O Hf O O Hf Hf Hf O O O O O Hf Hf Hf O O O O O O Hf O O O Hf Hf O O Hf Hf O O Sm O Sm La La La La O O O La O O O O O O La O O", "tags": "10001101011011010100010001101011110100110100101110011000110110110010001012112222121121221212222111111221211221212112211222212111121221121112221211111111111111111111", "positions_angstrom": [[0.791, 4.826, 10.438], [0.661, 9.747, 8.439], [6.392, 0.08, 6.174], [7.056, 6.276, 8.064], [9.241, 0.781, 12.229], [6.522, 4.95, 10.13], [3.548, 4.322, 8.686], [4.089, 0.856, 12.363], [1.014, 5.761, 5.816], [2.018, 9.102, 10.625], [5.159, 9.325, 13.647], [2.032, 4.522, 6.115], [6.336, 8.61, 15.879], [7.051, 9.22, 10.156], [0.21, 8.219, 6.321], [8.722, 1.936, 9.705], [8.786, 9.761, 7.164], [3.527, 5.486, 9.793], [6.623, 9.384, 8.589], [3.448, 2.837, 9.333], [7.683, 5.137, 8.995], [4.867, 8.982, 15.234], [4.848, 4.446, 7.717], [6.923, 8.059, 6.239], [3.56, 4.6, 5.463], [10.399, 6.045, 9.794], [4.949, 6.227, 11.796], [0.083, 6.417, 8.228], [1.55, 10.269, 9.663], [8.781, 2.547, 8.189], [8.567, 9.817, 10.238], [6.75, 3.544, 13.674], [5.43, 10.519, 12.567], [3.817, 7.791, 15.434], [0.452, 0.403, 6.061], [2.806, 4.557, 12.18], [10.4, 6.648, 6.618], [6.131, 1.59, 6.742], [0.869, 3.004, 12.634], [0.659, 8.71, 12.874], [1.228, 3.154, 5.666], [1.115, 4.445, 12.015], [7.602, 1.926, 7.301], [0.953, 1.858, 6.627], [0.124, 7.323, 10.77], [5.069, 4.354, 6.11], [8.849, 5.682, 10.003], [6.986, 7.63, 10.64], [5.699, 5.713, 14.801], [2.431, 1.623, 7.237], [10.278, 2.245, 7.681], [9.366, 0.728, 10.666], [7.149, 2.04, 14.208], [3.51, 1.493, 8.429], [5.62, 2.829, 5.79], [5.017, 1.381, 7.895], [6.442, 6.203, 11.201], [6.93, 5.118, 13.997], [8.871, 6.285, 6.131], [3.468, 5.824, 11.369], [0.502, 0.778, 10.357], [7.275, 6.494, 6.472], [7.296, 5.872, 12.545], [1.342, 8.068, 11.598], [2.263, 4.556, 7.727], [8.531, 4.134, 8.057], [6.01, 9.943, 11.146], [10.399, 9.663, 6.994], [6.222, 5.468, 5.718], [3.064, 0.186, 9.238], [4.348, 10.268, 16.123], [7.186, 9.444, 7.053], [8.357, 7.918, 17.8], [3.79, 10.372, 24.344], [0.193, 6.816, 20.736], [8.976, 7.55, 19.796], [9.026, 2.725, 22.343], [7.286, 7.932, 24.299], [7.292, 10.374, 24.347], [5.537, 3.973, 23.927], [5.455, 2.368, 20.216], [7.289, 1.314, 22.822], [9.917, 9.525, 19.207], [7.152, 1.374, 20.729], [3.788, 2.679, 24.294], [0.577, 5.213, 18.04], [3.792, 6.559, 22.821], [9.039, 0.195, 22.533], [3.951, 6.861, 20.666], [3.787, 5.122, 24.352], [7.111, 4.113, 16.915], [2.032, 2.719, 22.342], [0.292, 5.119, 24.357], [9.034, 7.973, 22.341], [5.541, 0.196, 22.53], [9.8, 8.248, 15.202], [4.621, 4.932, 17.31], [5.686, 6.952, 18.664], [2.142, 2.393, 20.234], [7.297, 6.852, 20.692], [1.443, 9.829, 16.954], [5.542, 9.224, 23.919], [5.535, 2.722, 22.339], [5.366, 3.115, 16.664], [7.287, 5.124, 24.356], [8.982, 0.444, 20.26], [5.109, 9.596, 18.816], [0.282, 2.677, 24.297], [9.036, 3.974, 23.931], [5.815, 8.257, 20.205], [5.541, 5.443, 22.537], [1.249, 5.183, 16.137], [7.289, 6.562, 22.827], [2.509, 9.089, 19.384], [3.833, 1.264, 20.743], [2.043, 9.221, 23.92], [0.293, 6.556, 22.824], [10.195, 8.764, 17.128], [8.305, 5.541, 14.779], [2.048, 7.968, 22.335], [7.282, 2.681, 24.3], [3.796, 7.93, 24.292], [9.04, 5.447, 22.544], [1.988, 7.401, 20.032], [3.789, 1.31, 22.819], [4.485, 5.381, 19.278], [3.777, 3.709, 20.134], [9.236, 10.502, 16.568], [0.332, 1.306, 20.66], [0.298, 7.927, 24.291], [5.42, 1.851, 18.182], [2.041, 5.441, 22.534], [9.04, 9.226, 23.924], [2.525, 7.012, 11.855], [6.345, 4.102, 19.527], [0.29, 10.368, 24.35], [8.173, 3.771, 18.534], [3.252, 10.163, 17.925], [1.04, 3.598, 19.117], [2.037, 0.193, 22.531], [0.288, 1.309, 22.824], [2.038, 3.973, 23.927], [2.534, 5.875, 18.745], [5.542, 7.972, 22.335], [6.854, 6.558, 16.79], [0.336, 5.483, 12.992], [3.386, 5.671, 15.61], [6.895, 10.371, 17.422], [10.171, 3.867, 14.83], [0.342, 1.553, 17.514], [2.876, 2.141, 13.708], [8.712, 2.043, 14.526], [9.786, 3.725, 17.154], [9.072, 5.504, 18.894], [9.336, 7.228, 13.319], [0.482, 7.268, 18.292], [6.636, 0.957, 13.138], [7.566, 9.32, 20.044], [0.977, 1.798, 15.156], [2.515, 1.411, 18.444], [3.92, 3.375, 15.261], [10.127, 0.135, 14.234], [6.387, 1.709, 15.604], [8.688, 1.765, 18.732]]}, "notes_on_the_results": {"known_limit": "Where our DFT code holds a lanthanide's 4f shell in the core, it uses pslibrary's PAW files with an added f projector. That projector was set by agreement with VASP, so a repeat in VASP isn't wholly independent. "}, "run_times": ["melt and quench of 2 cells with the learned potential PET-MAD, 64 runs (164 atoms): 2,258 to 6,462 s each on 4 vCPUs (AMD EPYC, Intel Xeon).", "r²SCAN relaxation in our DFT code, 128 runs (164 atoms): 135 to 974 s each on 16 vCPUs (AMD EPYC, Intel Xeon).", "HSE06 single point in our DFT code, 4 runs (164 atoms): 419 to 680 s each on 16 vCPUs (AMD EPYC, Intel Xeon)."]}